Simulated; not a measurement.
{"formula": "Y2IrPtIn4", "space_group": "Amm2", "property": "surface energy and work function", "of": {"face": "(0 1 0)", "termination": "Y2IrPtIn4, with Y2IrPtIn4 at 2.19 Å beneath it as cut"}, "method": {"name": "r²SCAN on a slab", "program": "dft", "known_error": "In our r²SCAN tests, work functions were 0.2 eV too low on average and up to 0.7 (37 faces of 16 crystals), and five elements' mean surface energies within 21% of measurement; compounds' are untested."}, "notes": ["The surface stress is rough: in our test on one face of a metal, it went from 0.8 to 1.9 N/m with the mesh and the thickness.", "The cut breaks 20.0 Y–In (3.25 to 3.47 Å), 5.0 In–In (3.26 Å), 5.0 Ir–In (2.78 Å), 5.0 Pt–In (2.80 Å), 2.5 Y–Ir (3.10 Å) and 2.5 Y–Pt (3.11 Å) bonds per nm², for the two new faces together.", "The slab is bare and stoichiometric. A learned potential (PET-OMat) chose its cut and starting positions, from which r²SCAN relaxed it. A reconstruction may have been missed, and no other thickness was tried.", "The values leave out spin–orbit coupling."], "values": {"surface_energy_J_per_m2": 1.32, "work_function_eV": 4.11, "tensile_surface_stress_averaged_over_directions_N_per_m": 1.7, "outer_atoms_move_out_from_slab_middle_A": {"Y": -0.2, "In": 0.14, "Ir": -0.16, "Pt": -0.1}}, "structure": {"cell": {"a": 7.7, "b": 4.382, "c": 10.4}, "sites": [["Y", "2a", 0, 0, 0], ["Y", "2b", 0.5, 0, 0.1445], ["Ir", "2a", 0, 0, 0.2887], ["Pt", "2b", 0.5, 0, 0.8568], ["In", "4c", 0.1983, 0, 0.7131], ["In", "4c", 0.2988, 0, 0.4324]], "relaxed_in": "r²SCAN", "starting_structure": "a calculated one from the Open Quantum Materials Database", "slab": {"atoms": 40, "thickness_A": 11.0, "surface_cell": {"a": 7.7, "b": 10.4, "gamma": 90.0}}}, "ground_state": {"method": "r²SCAN", "program": "dft", "energy_above_hull_meV_per_atom": 7, "magnetic_order": "none"}, "run_times": {"this_property": ["The learned potential PET-OMat, first guess at the structure, which DFT may not use (8 atoms): 8 s on 4 vCPUs (Intel Xeon).", "The learned potential PET-OMat, screening and relaxations of candidate slabs, 3 runs (at most 112 atoms): from 21 s (1 face) to 2.4 min (14 faces) on 16 vCPUs (Intel Xeon), summing to 3.4 min.", "r²SCAN relaxation in a fixed cell, 4 runs (cell with vacuum): from 24 s (16 atoms, 81 k-points, 6 steps) to 2.6 min (32 atoms, 35 k-points, 6 steps) on 16 vCPUs, summing to 5.1 min.", "r²SCAN single point, 8 runs: from 28 s (24 atoms, 104 k-points, cell with vacuum) to 2.7 min (32 atoms, 70 k-points, cell with vacuum) on 16 vCPUs, summing to 8.5 min.", "Together these used 4.5 vCPU-hours.", "These runs were for 4 cuts of its faces together."]}}